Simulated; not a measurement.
{"formula": "YbCd6", "space_group": "I23", "property": "a calculation that gave no result", "of": "relaxed structure and ground state", "method": {"name": "AM05", "program": "VASP 6.6.1", "in_general": "The crystal is relaxed with density functional theory in VASP, a plane-wave PAW code, using AM05, a GGA functional, with spin. DFT starts from a learned potential's guess (PET-MAD or PET-OMat) where that lies near the starting structure, and from the starting structure too where the guess goes far. A few collinear magnetic orders are tried wherever a moment survives, and the relaxation keeps the starting symmetry unless such an order lowers it. All this is at 0 K, for perfectly ordered crystals, without zero-point energy, spin–orbit coupling, a Hubbard U or long-range dispersion forces. VASP gives the energies, forces and stresses, and our own optimiser moves the atoms and the cell, with the stress corrected for the finite cutoff.", "caveats": ["In the real crystal, the Cd₄ tetrahedron at the centre of each cluster takes several orientations at random. Here they all have the same idealised one, with corners on the threefold axes."]}, "notes": ["Its times may leave out other runs that it had begun."], "structure": {"relaxed_in": null, "starting_structure": "one of 1971 from the Crystallography Open Database, in which we moved one misplaced Cd site", "before_relaxation": {"space_group": "I23", "cell": {"a": 15.638}, "sites": [["Yb", "24f", 0, 0.1879, 0.3014], ["Cd", "24f", 0, 0.2305, 0.0914], ["Cd", "8c", 0.43, 0.43, 0.43], ["Cd", "24f", 0.201, 0.114, 0.3434], ["Cd", "8c", 0.1645, 0.1645, 0.1645], ["Cd", "24f", 0, 0.4055, 0.3488], ["Cd", "12d", 0.4065, 0, 0], ["Cd", "8c", 0.8355, 0.8355, 0.8355], ["Cd", "24f", 0.799, 0.886, 0.6566], ["Cd", "12e", 0.1956, 0, 0.5]]}}, "notes_on_the_results": {"notes": ["It was stopped before it finished."]}, "run_times": {"this_calculation": ["The learned potential PET-MAD, first guess at the structure, which DFT may not use (84 atoms): 17 s on 4 vCPUs (AMD EPYC).", "VASP, AM05 single point, 2 runs (84 atoms, 2×2×2 k-mesh, spin-polarised, light settings): 2.6 to 6.9 h each on 32 vCPUs (AMD EPYC).", "The learned potential PET-OMat, finite-difference Hessian to precondition DFT's relaxation, 2 runs (84 atoms): 15 to 20 s each on 4 vCPUs.", "VASP, AM05 relaxation, unfinished, 2 runs (84 atoms): 5.0 h (2×2×2 k-mesh) and 10 h (3×3×3 k-mesh) on 32 vCPUs (AMD EPYC).", "Together these used 781 vCPU-hours."]}}